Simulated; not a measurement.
{"formula": "K4NpO5", "space_group": "P-1", "property": "magnetic ground state among collinear orders", "method": {"name": "r²SCAN", "program": "dft", "known_error": "On compounds of Ce, Yb and the actinides in our tests, it told rightly whether a magnet has a net moment or is an antiferromagnet in 29 of 41, and gave moments to 30 of 43 that have no magnetic order."}, "notes": ["The moments are spins alone, and a site's is that within a sphere whose radius is about 0.4 of its atom's shortest bond.", "A label such as O1 counts that element's sites, in the structure's order.", "The values with spin–orbit coupling rest on a further run, with no atom moved and the spins started along c. All the others leave it out. A small change in an actinide's spin doesn't show that the coupling matters little.", "A partly filled 5f shell has several states in r²SCAN, and a calculation can end in one that is up to 0.1 eV per atom above the lowest, with another gap and another ranking of the magnetic orders.", "The moments on neptunium are the spins alone, without the orbital moment, which opposes the spin and is usually as large or larger. The real moments on neptunium, and their order, may be quite different, or they may vanish.", "r²SCAN puts the filled 5f levels of neptunium too high and the empty ones too low, so the real gap may be much wider than r²SCAN's, as it was by 1.5 to 2 eV in our tests of three dioxides.", "With spin–orbit coupling a gap in r²SCAN is usually too narrow, so it needn't be nearer the real one than the gap without."], "caution": "Some of these results are doubtful; see the notes after them.", "values": {"magnetic_order": "antiferromagnetic", "kind_of_order_is_decided_in_this_method": true, "net_moment_μB_per_formula_unit": 0.0, "site_moments_μB": {"Np": [1.0, -1.0], "O1": [0.05, -0.05], "O2": [0.05, -0.05], "O3": [0.05, -0.05], "O4": [0.05, -0.05]}, "with_spin_orbit": {"sizes_of_spin_moments_μB": {"Np": 0.93}}, "without_it_on_the_same_k_points": {"sizes_of_spin_moments_μB": {"Np": 1.0}}, "list_of_orders": [{"order": "spins opposed in all of the Np–Np pairs at 3.55 Å, none at 6.42 Å and all at 6.46 Å", "energy_meV_per_magnetic_atom": -2.5}, {"order": "the ground state's order (spins opposed in all of the Np–Np pairs at 3.55 Å, 1/3 at 6.42 Å and 1/3 at 6.46 Å)", "energy_meV_per_magnetic_atom": -2.5}, {"order": "spins opposed in all of the Np–Np pairs at 3.55 Å, none at 6.42 Å and 1/3 at 6.46 Å", "energy_meV_per_magnetic_atom": -2.5}, {"order": "spins opposed in all of the Np–Np pairs at 3.55 Å, 2/3 at 6.42 Å and none at 6.46 Å", "energy_meV_per_magnetic_atom": -2.5}, {"order": "parallel spins", "energy_meV_per_magnetic_atom": 0}]}, "structure": {"cell": {"a": 6.421, "b": 6.459, "c": 9.672, "alpha": 108.92, "beta": 101.43, "gamma": 102.31}, "sites": [["K", "1a", 0, 0, 0], ["K", "1f", 0.5, 0, 0.5], ["K", "2i", -0.0023, 0.6106, 0.1998], ["K", "2i", 0.0193, 0.8021, 0.5964], ["K", "2i", 0.4995, 0.8013, 0.097], ["Np", "2i", 0.4942, 0.4054, 0.3049], ["O", "2i", 0.2903, 0.4071, 0.1111], ["O", "2i", 0.2941, 0.0954, 0.2658], ["O", "2i", 0.3031, 0.2862, 0.657], ["O", "2i", 0.305, 0.7441, 0.8075], ["O", "2i", 0.3167, 0.5695, 0.4636]], "relaxed_in": "r²SCAN", "starting_structure": "a guess, made by putting other elements into another crystal's structure, and relaxing or resizing it with learned potentials"}, "ground_state": {"method": "r²SCAN", "program": "dft", "energy_above_hull_meV_per_atom": 0}, "notes_on_the_results": {"notes": ["By their coarse meshes of k-points, the list's energies can be several meV off.", "Learned potentials relaxed some other structures of this formula and put them higher, and DFT didn't calculate them, so one may still be lower.", "Spins are opposed in all of the Np–Np pairs at 3.55 Å. The spins form alternating (001) layers, 3.4 to 5.3 Å apart.", "This is the lowest state found from 17 collinear starts. The list's distances and energies, per Np, are from rougher runs with fewer k-points, on the structure relaxed from parallel spins. With the full k-points, and relaxed only where that promised a gain, this state lies 2.5 meV per Np below parallel spins. Relaxing this order promised next to no gain, so its structure is the one to which the parallel start relaxed. The list leaves out further states, from −2.4 up."]}}